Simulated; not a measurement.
{"material": "Pm-3n Nb₃Te(100) on I4/mmm Y₂BiO₂(101)", "family": "joints between two conductors", "design": {"substrate": "Y2BiO2", "film": "Nb3Te", "fit": 1}, "method": "One abrupt interface between two stoichiometric slabs in vacuum, at 0 K, with the film strained to the substrate. Indices are on the axes of each space group's standard setting. Each crystal was relaxed beforehand in r²SCAN+rVV10 in VASP. The learned potential PET-MAD ranked its faces and endings, and with D3 chose the arrangement, and but for magnetic metals and some other magnets set the film's thinning and inner displacements and each slab's far face, which DFT holds as they are. r²SCAN+rVV10 in our DFT code (PAW, 480 eV, dipole correction) relaxed up to 6 Å on each side of the interface, and the same atoms of each slab alone, for up to three pairs of endings. The values are those of the pair with the highest work of separation less the cost of its two cuts, which is the potential's less what the bare slabs gain in DFT.", "check_against_measurements": {"summary": "The works were compared with published values for 30 pairs. The 6 pairs of solid elements, whose values rest on estimated surface energies, were 0.27 J/m² off (root mean square), but the 24 of a metal on a carbide, nitride or boride, mostly measured as liquid drops and then raised by 28% (the median by which the solid metals' calculated surface energies exceed their liquids' measured surface tensions), were 1.3 J/m² too high on average, and their differences hardly beat predicting none (1.15 against 1.26 J/m²). The work functions of 41 faces, nearly all of elements, were 0.31 eV off, and 0.11 eV too low on average. Works between other compounds, and the distance, are unchecked. About a fifth of the library was added after this comparison: most of its magnets, ordered alloys and semimetals, every crystal of over 24 atoms, and those with Pr, Nd or a noble gas.", "properties": {"work of separation": {"bar": "missed, with an error in a change of 1.18 J/m², against a bar of 0.45 and 1.44 for predicting no change", "least_change_taken_as_resolved": "1.45 J/m²"}, "contact potential": {"bar": "missed, with an error in a change of 0.41 eV, against a bar of 0.30 and 0.82 for predicting no change", "least_change_taken_as_resolved": "0.45 eV"}}}, "warnings": ["Nothing tests how far the two crystals would react in time, or whether this interface could be grown. Other faces, endings or oxygen contents can give very different values."], "substrate": {"formula": "Y2BiO2", "space_group": "I4/mmm", "lattice_lengths_A": [3.855, 3.855, 13.401], "face": "(101)", "cells_in_the_ending": 1, "outer_planes_before_relaxing": "Bi, O at 0.9 Å, Y at 1.2 Å, Y at 2.5 Å", "on_the_relaxed_bare_face": "each element's outermost atom lies at a depth of 0.0 Å for Bi, 0.1 Å for O and 0.4 Å for Y", "bare_work_function_eV": 3.87}, "film": {"formula": "Nb3Te", "space_group": "Pm-3n", "lattice_lengths_A": [5.254, 5.254, 5.254], "face": "(100)", "cells_in_the_ending": 1, "outer_planes_before_relaxing": "Nb, Nb₂Te at 1.3 Å, Nb at 2.6 Å", "on_the_relaxed_bare_face": "each element's outermost atom lies at a depth of 0.0 Å for Nb and 1.0 Å for Te", "note": "The lattice lengths are the unstrained crystal's, and the bare levels the strained film's.", "bare_work_function_eV": 3.75}, "fit": "3 cells of Nb₃Te(100) on 3 of Y₂BiO₂(101), with [011] along [1-1-1], in 80.6 Å² and 120 atoms; the film is strained by +1.5% and −4.0% in the plane and +0.9% along its normal", "values": {"work_of_separation_J_per_m2": 1.89, "shortest_distance_across_A": 2.13, "contact_potential_eV": -0.11}, "standard_errors": {}, "definitions": {"work_of_separation_J_per_m2": "The energy to part the interface into two relaxed slabs, with the film still strained.", "shortest_distance_across_A": "The shortest distance between an atom of the substrate and one of the film.", "contact_potential_eV": "The film's work function less the substrate's, on the bare faces that join."}, "search": ["the learned potential PET-MAD, with D3's dispersion, relaxed 48 placings of 6 pairs of endings, and has a work of separation of 2.07 J/m² for this one", "Y₂BiO₂ ends, before relaxing and in one cell of its face, in Bi, O at 0.9 Å, Y at 1.2 Å, Y at 2.5 Å", "Nb₃Te ends, before relaxing and in one cell of its face, in Nb, Nb₂Te at 1.3 Å, Nb at 2.6 Å"], "other_endings": ["in the same DFT with Y₂BiO₂ ending in Y, O at 0.3 Å, Bi at 1.2 Å, O at 2.2 Å, which ranks 0.27 J/m² behind: contact potential +1.24 eV and work of separation 1.73 J/m², with a bare work function of 2.51 eV for Y₂BiO₂ and Nb–O nearest across (its joined cell's furthest atom, of Bi, moved 1.53 Å; less sure, for a rearranged joined cell)", "in the same DFT with Y₂BiO₂ ending in O, Y at 0.3 Å, Y at 1.5 Å, O at 1.9 Å, which ranks 0.53 J/m² behind: contact potential +1.48 eV and work of separation 1.36 J/m², with a bare work function of 2.27 eV for Y₂BiO₂ and Nb–O nearest across (its joined cell's furthest atom, of Nb, moved 0.59 Å)"], "bonding": "shortest distance across 2.13 Å (Nb–O, the film's atom first); contacts within 1.17 times their covalent radii and 0.7 Å of both atoms' shortest: Nb–O 2.5 per nm² at 2.13 Å, Nb–Bi 7.4 per nm² at 2.74–3.19 Å, Te–Bi 1.2 per nm² at 3.15 Å, Nb–Y 2.5 per nm² at 3.40–3.75 Å, Te–Y 1.2 per nm² at 3.53 Å", "structure": {"cell_A": [[1.928, 6.972, 0.0], [-11.566, 0.0, 0.0], [0.0, 0.0, 40.32]], "symbols": "O Y Y O Bi O Y Y O Bi O Y Y O Bi O Y Y O Bi O Y Y O Bi O Y Y O Bi O Y Y O Bi O Y Y O Bi O Y Y O Bi O Y Y O Bi O Y Y O Bi O Y Y O Bi Nb Nb Te Nb Nb Nb Te Nb Nb Nb Te Nb Nb Nb Te Nb Nb Nb Te Nb Nb Nb Te Nb Nb Nb Te Nb Nb Nb Te Nb Nb Nb Te Nb Nb Nb Te Nb Nb Nb Te Nb Nb Nb Te Nb Nb Nb Te Nb Nb Nb Te Nb Nb Nb Te Nb", "substrate_atoms": 60, "positions_from_the_learned_potential_A": [[-7.71, 0.62, 6.51], [-5.79, 1.56, 6.96], [-5.79, 6.0, 8.15], [-9.64, 0.06, 8.42], [-7.72, 3.35, 9.05], [-5.78, 6.5, 10.27], [-5.79, 0.59, 10.67], [-5.78, 4.83, 11.8], [-7.71, 5.88, 12.11], [-7.71, 2.13, 13.04], [-5.78, 5.35, 13.96], [-7.71, 6.41, 14.27], [-5.76, 3.69, 15.5], [-7.67, 4.77, 15.81], [-7.53, 1.0, 16.92], [-5.73, 4.16, 17.79], [-7.67, 5.13, 17.98], [-5.67, 2.68, 19.42], [-7.77, 3.55, 19.77], [-6.12, 6.89, 20.4], [-3.86, 0.62, 6.51], [-1.93, 1.56, 6.96], [-1.93, 6.0, 8.15], [-5.79, 0.06, 8.42], [-3.87, 3.35, 9.05], [-1.93, 6.5, 10.27], [-1.93, 0.59, 10.67], [-1.93, 4.83, 11.8], [-3.86, 5.88, 12.11], [-3.86, 2.13, 13.04], [-1.93, 5.35, 13.96], [-3.86, 6.41, 14.27], [-1.95, 3.72, 15.49], [-3.87, 4.79, 15.83], [-4.01, 1.04, 16.96], [-1.98, 4.23, 17.69], [-3.86, 5.34, 17.99], [-1.9, 2.77, 19.31], [-3.81, 3.89, 19.82], [-1.75, 6.78, 20.4], [-0.0, 0.62, 6.51], [-9.64, 1.56, 6.96], [-9.64, 6.0, 8.15], [-1.93, 0.06, 8.42], [-0.01, 3.35, 9.05], [-9.64, 6.5, 10.27], [-9.64, 0.59, 10.67], [-9.64, 4.83, 11.8], [0.0, 5.88, 12.11], [0.0, 2.13, 13.04], [-9.64, 5.35, 13.96], [0.0, 6.41, 14.27], [-9.62, 3.7, 15.45], [-0.01, 4.77, 15.8], [-0.07, 1.08, 16.61], [-9.61, 4.17, 17.61], [-0.0, 5.25, 17.96], [-9.73, 2.61, 19.11], [0.02, 3.67, 19.48], [-11.38, 0.06, 19.56], [0.55, 2.9, 33.41], [-0.78, 5.33, 33.42], [-9.43, 5.27, 33.81], [-8.14, 2.95, 32.41], [1.01, 4.7, 31.01], [-8.3, 5.84, 31.01], [-10.39, 1.78, 30.89], [-8.14, 2.95, 29.66], [0.53, 2.94, 28.33], [-0.75, 5.29, 28.33], [-9.43, 5.27, 28.33], [-8.15, 2.95, 27.02], [1.01, 4.7, 25.64], [-8.31, 5.84, 25.65], [-10.39, 1.78, 25.7], [-8.16, 2.96, 24.38], [0.53, 2.88, 23.06], [-0.76, 5.32, 23.08], [-9.4, 5.23, 22.87], [-7.91, 2.9, 21.76], [-6.52, 5.22, 33.41], [-9.77, 0.68, 33.42], [-6.86, 0.62, 33.81], [-3.65, 5.27, 32.41], [-7.99, 0.05, 31.01], [-5.73, 1.2, 31.01], [-5.89, 4.11, 30.89], [-3.65, 5.27, 29.66], [-6.54, 5.26, 28.33], [-9.75, 0.64, 28.33], [-6.86, 0.62, 28.33], [-3.64, 5.27, 27.01], [-7.99, 0.05, 25.71], [-5.72, 1.21, 25.75], [-5.89, 4.12, 25.71], [-3.62, 5.24, 24.32], [-6.52, 5.29, 23.09], [-9.72, 0.68, 23.02], [-6.78, 0.62, 23.2], [-3.92, 5.11, 21.59], [-3.95, 0.57, 33.41], [-5.28, 3.0, 33.42], [-2.36, 2.94, 33.81], [-1.08, 0.62, 32.41], [-3.49, 2.37, 31.01], [-1.23, 3.52, 31.01], [-1.4, 6.43, 30.89], [-1.08, 0.62, 29.66], [-3.97, 0.61, 28.33], [-5.25, 2.96, 28.33], [-2.36, 2.95, 28.33], [-1.07, 0.62, 27.03], [-3.47, 2.37, 25.68], [-1.23, 3.51, 25.65], [-1.4, 6.42, 25.72], [-1.07, 0.62, 24.39], [-3.96, 0.62, 23.16], [-5.3, 3.0, 23.11], [-2.38, 2.97, 22.89], [-1.18, 0.61, 21.88]], "relaxed_positions_A": [[-7.71, 0.62, 6.51], [-5.79, 1.56, 6.96], [-5.79, 6.0, 8.15], [-9.64, 0.06, 8.42], [-7.72, 3.35, 9.05], [-5.78, 6.5, 10.27], [-5.79, 0.59, 10.67], [-5.78, 4.83, 11.8], [-7.71, 5.88, 12.11], [-7.71, 2.13, 13.04], [-5.78, 5.35, 13.96], [-7.71, 6.41, 14.27], [-5.75, 3.72, 15.53], [-7.68, 4.78, 15.83], [-7.39, 1.03, 16.86], [-5.72, 4.15, 17.81], [-7.68, 5.07, 18.03], [-5.67, 2.64, 19.47], [-7.75, 3.53, 19.78], [-6.17, 6.89, 20.43], [-3.86, 0.62, 6.51], [-1.93, 1.56, 6.96], [-1.93, 6.0, 8.15], [-5.79, 0.06, 8.42], [-3.87, 3.35, 9.05], [-1.93, 6.5, 10.27], [-1.93, 0.59, 10.67], [-1.93, 4.83, 11.8], [-3.86, 5.88, 12.11], [-3.86, 2.13, 13.04], [-1.93, 5.35, 13.96], [-3.86, 6.41, 14.27], [-1.95, 3.74, 15.53], [-3.86, 4.81, 15.85], [-3.92, 1.06, 16.89], [-1.98, 4.22, 17.73], [-3.86, 5.33, 18.02], [-1.9, 2.8, 19.4], [-3.83, 3.89, 19.85], [-1.78, 6.82, 20.44], [-0.0, 0.62, 6.51], [-9.64, 1.56, 6.96], [-9.64, 6.0, 8.15], [-1.93, 0.06, 8.42], [-0.01, 3.35, 9.05], [-9.64, 6.5, 10.27], [-9.64, 0.59, 10.67], [-9.64, 4.83, 11.8], [0.0, 5.88, 12.11], [0.0, 2.13, 13.04], [-9.64, 5.35, 13.96], [0.0, 6.41, 14.27], [-9.62, 3.71, 15.47], [-0.01, 4.78, 15.81], [-0.1, 1.07, 16.62], [-9.62, 4.11, 17.64], [0.01, 5.23, 17.99], [-9.75, 2.61, 19.22], [0.02, 3.69, 19.54], [-11.38, 0.04, 19.58], [0.55, 2.91, 33.46], [-0.78, 5.34, 33.47], [-9.43, 5.28, 33.86], [-8.15, 2.96, 32.46], [1.01, 4.71, 31.06], [-8.3, 5.86, 31.06], [-10.4, 1.8, 30.94], [-8.15, 2.96, 29.71], [0.52, 2.95, 28.38], [-0.75, 5.3, 28.38], [-9.43, 5.29, 28.38], [-8.16, 2.97, 27.05], [1.01, 4.71, 25.65], [-8.31, 5.85, 25.68], [-10.39, 1.79, 25.74], [-8.15, 2.96, 24.44], [0.53, 2.88, 23.11], [-0.78, 5.37, 23.09], [-9.39, 5.23, 22.89], [-7.9, 2.88, 21.81], [-6.52, 5.24, 33.46], [-9.78, 0.7, 33.47], [-6.86, 0.64, 33.86], [-3.65, 5.29, 32.46], [-7.99, 0.06, 31.06], [-5.73, 1.21, 31.06], [-5.9, 4.13, 30.94], [-3.65, 5.29, 29.71], [-6.54, 5.28, 28.38], [-9.75, 0.65, 28.38], [-6.86, 0.64, 28.38], [-3.65, 5.28, 27.05], [-7.99, 0.06, 25.74], [-5.74, 1.23, 25.8], [-5.89, 4.14, 25.76], [-3.63, 5.26, 24.39], [-6.52, 5.3, 23.11], [-9.72, 0.71, 23.06], [-6.77, 0.63, 23.19], [-3.9, 5.07, 21.62], [-3.95, 0.59, 33.46], [-5.28, 3.02, 33.47], [-2.36, 2.96, 33.86], [-1.08, 0.64, 32.46], [-3.49, 2.39, 31.06], [-1.24, 3.54, 31.06], [-1.4, 6.45, 30.94], [-1.08, 0.64, 29.71], [-3.97, 0.63, 28.38], [-5.25, 2.98, 28.38], [-2.36, 2.97, 28.38], [-1.07, 0.64, 27.05], [-3.46, 2.39, 25.7], [-1.25, 3.54, 25.69], [-1.39, 6.44, 25.76], [-1.08, 0.64, 24.42], [-3.97, 0.67, 23.21], [-5.32, 3.04, 23.18], [-2.37, 2.99, 22.9], [-1.16, 0.62, 21.9]], "largest_force_eV_per_A": 0.037}, "run_times": ["structure search with the learned potential PET-MAD and D3 (120 atoms): 254 s on 16 vCPUs (AMD EPYC).", "r²SCAN+rVV10 relaxation of a slab in our DFT code, 7 runs (60 to 120 atoms): 47 to 296 s each on 16 vCPUs (AMD EPYC, Intel Xeon).", "r²SCAN+rVV10 single point of a slab in our DFT code, 3 runs (120 atoms): 213 to 214 s each on 60 vCPUs (AMD EPYC, Intel Xeon).", "r²SCAN+rVV10 single point of a slab in our DFT code, 4 runs (60 atoms): 56 to 125 s each on 16 vCPUs (AMD EPYC, Intel Xeon)."]}